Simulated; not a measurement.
{"formula": "Mg5Rh2AgIn2", "space_group": "P4/mbm", "property": "Bader charges", "method": {"name": "r²SCAN, with Bader's analysis of the density", "program": "our DFT code", "known_error": "In our tests on over 100 crystals, our DFT code's and VASP's mean charges of an element differed by 0.01 e in the median, and by about 0.3 e at most, in perchlorates, where our DFT code's match a calculation with all the electrons."}, "notes": ["Sites are numbered by element in the order of the structure's list, and are given only where an element's atoms differ by 0.05 e or more.", "A Bader charge is not an oxidation state: in a salt it's usually smaller, and in an alloy it also counts how the atoms share the space.", "Our own script averages the atoms' charges, and gives any maximum of the density on a bond between two like atoms of a non-metal or metalloid to those atoms.", "Electrons between the atoms, as in an electride, count as an atom's unless the density has a maximum there."], "structure": {"cell": {"a": 9.579, "c": 4.108}, "sites": [["Mg", "2c", 0, 0.5, 0.5], ["Mg", "8j", 0.0791, 0.2049, 0.5], ["Rh", "4g", 0.3796, 0.8796, 0], ["Ag", "2a", 0, 0, 0], ["In", "4g", 0.1716, 0.6716, 0]], "relaxed_in": "r²SCAN", "starting_structure": "a calculated one from the Alexandria database"}, "values": {"mean_charges_e": {"Mg": 1.47, "Rh": -2.4, "Ag": -1.77, "In": -0.4}, "charges_of_unlike_sites_e": {"Mg1": 1.55, "Mg2": 1.46}, "mean_basin_volumes_Å3": {"Mg": 6.9, "Rh": 31.4, "Ag": 35.1, "In": 27.9}}, "ground_state": {"method": "r²SCAN", "program": "our DFT code", "energy_above_hull_meV_per_atom": 81, "magnetic_order": "none"}, "run_times": {"this_property": ["Our DFT code, r²SCAN single point with Bader charges (20 atoms, 252 k-points): 30 s on 16 vCPUs (Intel Xeon)."]}}